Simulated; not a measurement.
{"formula": "MgCdTe2", "space_group": "P3m1", "property": "effective masses", "method": {"name": "r²SCAN+rVV10 without spin–orbit coupling or phonons, as the bare bands' conductivity masses, averaged over each edge's carriers at 300 K", "program": "The DFT code and BoltzTraP2 26.3.1", "known_error": "In our tests against HSE06 with spin–orbit coupling, r²SCAN's mean masses were 8% off for the electrons of 12 semiconductors and 13% off for the holes of nine, which were mostly too light."}, "notes": ["A carrier's mass is the harmonic mean over directions.", "The distance to the next band is the least at one k-point, among the states within 0.1 eV of the edge.", "Spin–orbit coupling on its heavy atoms can change the masses markedly.", "Spin–orbit coupling splits a degenerate valence top, and can make the holes' density-of-states mass lighter.", "The remaining notes are on the crystal's structure and ground state.", "The gap in r²SCAN+rVV10 is typically 20 to 30% too narrow, by our tests.", "With spin–orbit coupling a gap in r²SCAN+rVV10 is usually too narrow, so it needn't be nearer the real one than the gap without."], "structure": {"cell": {"a": 4.584, "c": 7.483}, "sites": [["Mg", "1a", 0, 0, 0], ["Cd", "1b", "1/3", "2/3", 0.4951], ["Te", "1a", 0, 0, 0.6266], ["Te", "1b", "1/3", "2/3", 0.1175]], "relaxed_in": "r²SCAN+rVV10", "starting_structure": "a calculated one from the Alexandria database"}, "values": {"electron_mass_mₑ": 0.15, "electron_masses_by_direction_mₑ": {"in the ab plane": 0.14, "along c": 0.18}, "electron_density_of_states_mass_mₑ": 0.15, "effective_density_of_conduction_states_at_300_K_per_cm3": 1.4e+18, "conduction_bottom_at": "Γ", "distance_to_the_next_conduction_band_eV": 1.08, "hole_mass_mₑ": 0.95, "hole_masses_by_direction_mₑ": {"in the ab plane": 0.74, "along c": 2.1}, "hole_density_of_states_mass_mₑ": 1.6, "effective_density_of_valence_states_at_300_K_per_cm3": 5e+19, "valence_top_at": "Γ", "distance_to_the_next_valence_band_eV": 0.0}, "ground_state": {"method": "r²SCAN+rVV10", "program": "dft", "energy_above_hull_meV_per_atom": 4, "magnetic_order": "none"}, "notes_on_the_results": {"notes": ["Two bands meet at the valence top."]}, "run_times": {"this_property": ["r²SCAN+rVV10 single point with band energies, 4 runs (4 atoms, 75 k-points): from 7 s (bands at 54 k-points) to 12 s (bands at 135 k-points) on 4 vCPUs (AMD EPYC), summing to 38 s.", "r²SCAN+rVV10 single point with band energies, 2 runs (4 atoms, 75 k-points, bands at 320 k-points): 6 to 8 s each on 16 vCPUs (AMD EPYC).", "BoltzTraP2, band interpolation and Boltzmann transport (4 atoms, 4 bands, 415 irreducible k-points): 23 s on 4 vCPUs (AMD EPYC).", "Together these used 7.8 vCPU-minutes."]}}